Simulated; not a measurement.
{"formula": "YMnFe", "space_group": "Imma", "property": "plasma frequency and Fermi velocity", "method": {"name": "r²SCAN", "program": "The DFT code and BoltzTraP2 26.3.1", "known_error": "In our tests on 28 metals, its plasma frequencies missed the measured ones by 13% in the median and were mostly too high, most of all in the magnets Fe and FeSn, at 1.7 and 2.6 times the measured."}, "notes": ["BoltzTraP2 interpolated the bands from 1053 irreducible k-points. The sums over the Fermi surface are at 300 K, without spin–orbit coupling. The plasma frequency is Drude's, unscreened. All electrons are taken to have one mean free path λ, which isn't calculated. Correlations that make electrons heavier are left out.", "These are the figures of the magnetic order that is given, and can change much with that order.", "The remaining notes are on the crystal's structure and ground state.", "r²SCAN puts the magnetic metals Cr, Fe and Co too low in energy beside many of their compounds, so one that has been made can seem unstable, most of all where that element is among its competing phases.", "r²SCAN can give a metal moments that are too large, or that the real one lacks, and can choose the wrong order.", "r²SCAN's large moments on Mn made several metals' volumes over 5% too large in our tests."], "caution": "The crystal's structure or ground state is in some doubt; see the notes after the results.", "structure": {"cell": {"a": 5.285, "b": 5.389, "c": 7.735}, "sites": [["Y", "4e", 0, 0.25, 0.6225], ["Mn", "4a", 0, 0, 0], ["Fe", "4c", 0.25, 0.25, 0.25]], "relaxed_in": "r²SCAN", "starting_structure": "a calculated one from the Alexandria database"}, "values": {"plasma_frequency_eV": 1.96, "rms_fermi_velocity_1e5_m_per_s": 1.51, "resistivity_times_mean_free_path_1e-16_ohm_m2": 21.3, "lowest_plasma_frequency_eV": 1.61, "highest_plasma_frequency_eV": 2.15, "resistivity_times_mean_free_path_along_best_axis_1e-16_ohm_m2": 17.3, "resistivity_times_mean_free_path_along_worst_axis_1e-16_ohm_m2": 31.2}, "ground_state": {"method": "r²SCAN", "program": "dft", "energy_above_hull_meV_per_atom": 120, "magnetic_order": "antiferromagnetic"}, "notes_on_the_results": {"notes": ["The plasma frequency is 2.15 eV along a, 2.09 along c and 1.61 along b, with a root mean square of 1.96. On their own k-mesh, these sums have 1.19 states per eV and atom at the Fermi level.", "The resistivity times λ is 17.3 × 10⁻¹⁶ Ω m² along c, 19.5 along a and 31.2 along b, with a harmonic mean of 21.3.", "The remaining notes are on the crystal's structure and ground state.", "In its magnetic order, a distortion shifts atoms by up to 0.09 Å, which is averaged out in the structure that is given."]}, "run_times": {"this_property": ["r²SCAN single point with band energies, 8 runs (12 atoms, 500 k-points, spin-polarised): from 39 s (bands at 72 k-points) to 2.8 min (bands at 526 k-points) on 16 vCPUs, summing to 11 min.", "BoltzTraP2, band interpolation and Boltzmann transport, 4 runs (12 atoms): from 9 s (18 bands, 72 irreducible k-points) to 19 s (20 bands, 1,053 irreducible k-points) on 4 vCPUs (Intel Xeon), summing to 48 s.", "Together these used 3.1 vCPU-hours."]}}